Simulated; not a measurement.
{"formula": "LiAgCeBr6", "space_group": "P-31c", "property": "effective masses", "method": {"name": "r²SCAN+rVV10 without spin–orbit coupling or phonons, as the bare bands' conductivity masses, averaged over each edge's carriers at 300 K", "program": "The DFT code and BoltzTraP2 26.3.1"}, "notes": ["A carrier's mass is the harmonic mean over directions.", "The distance to the next band is the least at one k-point, among the states within 0.1 eV of the edge.", "A density-of-states mass gives the effective density of states at 300 K, and can lie under the conductivity mass where a band isn't parabolic.", "Values are capped at 50 mₑ. A heavier mass is only rough, and the interpolation's noise can make it far too light.", "The remaining notes are on the crystal's structure and ground state.", "r²SCAN leaves the 4f electron of trivalent Ce at the Fermi level, which can make an insulator a metal. A partly filled 4f shell has several states in r²SCAN, and a calculation can end in one that is up to 0.1 eV per atom above the lowest.", "r²SCAN+rVV10 puts Cu's and Ag's filled d levels too high, so such a compound's gap is typically 1 to 2 eV too narrow, and can close."], "caution": "Some of these results are doubtful; see the notes after them.", "structure": {"cell": {"a": 6.87, "c": 12.632}, "sites": [["Li", "2c", "1/3", "2/3", 0.25], ["Ag", "2b", 0, 0, 0], ["Ce", "2d", "2/3", "1/3", 0.25], ["Br", "12i", 0.0074, 0.3462, 0.125]], "relaxed_in": "r²SCAN+rVV10", "starting_structure": "a calculated one from the Alexandria database"}, "values": {"electron_mass_mₑ": "over 50", "electron_masses_by_direction_mₑ": {"in the ab plane": "over 50", "along c": "over 50"}, "electron_density_of_states_mass_mₑ": 45, "effective_density_of_conduction_states_at_300_K_per_cm3": 7.5e+21, "conduction_bottom_at": "M", "distance_to_the_next_conduction_band_eV": 0.0, "hole_mass_mₑ": 2.4, "hole_masses_by_direction_mₑ": {"in the ab plane": 2.5, "along c": 2.3}, "hole_density_of_states_mass_mₑ": 5.5, "effective_density_of_valence_states_at_300_K_per_cm3": 3.2e+20, "valence_top_at": "M", "distance_to_the_next_valence_band_eV": 0.0}, "ground_state": {"method": "r²SCAN+rVV10", "program": "dft", "energy_above_hull_meV_per_atom": 10, "magnetic_order": "none"}, "notes_on_the_results": {"notes": ["Electrons, whose edge lies at M: 11000 mₑ in the ab plane and 8500 along c, with a harmonic mean of 10000. Their density-of-states mass, with all bands and valleys, is 44.5 mₑ. Two bands meet at the edge, to within 5 meV.", "HSE06 puts the conduction bottom at Γ, so the electrons' masses may differ from these.", "With spin–orbit coupling the conduction bottom is at Γ, so the electrons' masses may differ from these.", "The gap of these bands, 0.89 eV, is well under HSE06's with spin–orbit coupling, 1.90, so their edges may be other states than the real ones, or have other shapes.", "The conduction band may be cerium's 4f, which r²SCAN misplaces.", "The remaining notes are on the crystal's structure and ground state.", "Its Ce comes out tetravalent, with no moment, which is doubtful in a compound without N, O, F or Cl: in our tests Ce was trivalent in all 30 such compounds that had a gap and a measured structure, though most of their formulas ask for that. So the real crystal, if it exists, may have moments on Ce, and then a narrower gap or none, whatever the method's usual error."], "on_the_method": {"known_error": "We have no test on bands as narrow as its electrons', whose masses depend strongly on the functional, and whose real carriers often hop as small polarons."}}, "run_times": {"this_property": ["r²SCAN+rVV10 single point with band energies, 6 runs (18 atoms, 48 k-points): from 11 s (bands at 24 k-points) to 51 s (bands at 320 k-points) on 16 vCPUs (Intel Xeon), summing to 2.9 min.", "BoltzTraP2, band interpolation and Boltzmann transport (18 atoms, 18 bands, 233 irreducible k-points): 35 s on 4 vCPUs (Intel Xeon).", "Together these used 48 vCPU-minutes."]}}